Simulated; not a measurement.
{"formula": "Cs2RuF6", "space_group": "I4/mmm", "property": "refractive index and optical absorption", "method": {"name": "r²SCAN by independent particles, moved to HSE06's gap, without excitons, local fields, phonons or spin–orbit coupling", "program": "dft", "known_error": "We have no test on magnets, and in our tests on 54 other crystals with direct gaps over 1.2 eV, it missed the refractive index measured below the gap by 3% on average."}, "notes": ["The onsets share the error of HSE06's gap. In our one test on a magnet of a 4d or 5d metal HSE06's gap was about 2 eV wider than the measured one, and in 44 magnetic insulators of 3d metals it missed by 0.7 eV on average.", "The remaining notes are on the crystal's structure and ground state.", "r²SCAN can choose the wrong magnetic order, or give one to a crystal that really has none."], "caution": "Some of these results are doubtful; see the notes after them.", "values": {"refractive_index_at_long_wavelengths": 1.54, "electronic_permittivity": 2.38, "refractive_index_at_589_nm": 1.56, "refractive_index_at_589_nm_by_polarisation": {"across c": 1.55, "along c": 1.57}, "birefringence_at_long_wavelengths": 0.015, "birefringence_at_589_nm": 0.016, "abbe_number": null, "onset_of_direct_absorption_at_1_per_μm_eV": 4.16, "onset_above_band_gap_eV": 1.59, "onset_of_direct_absorption_at_10_per_μm_eV": 6.38, "direct_absorption_at_589_nm_per_μm": 0, "efficiency_of_an_ideal_solar_cell_0.5_μm_thick_by_direct_absorption_percent": 0.5}, "structure": {"cell": {"a": 6.498, "c": 8.734}, "sites": [["Cs", "4d", 0, 0.5, 0.25], ["Ru", "2a", 0, 0, 0], ["F", "4e", 0, 0, 0.2166], ["F", "8h", 0.2119, 0.2119, 0]], "relaxed_in": "r²SCAN", "starting_structure": "a calculated one from the Alexandria database"}, "ground_state": {"method": "r²SCAN", "program": "dft", "energy_above_hull_meV_per_atom": 0, "magnetic_order": "antiferromagnetic", "kind_of_order_is_decided_in_this_method": false}, "notes_on_the_results": {"notes": ["Every transition is moved up by 1.85 eV, which makes the least direct gap 2.57 eV, as in HSE06. That is also its band gap.", "The transition across r²SCAN's least direct gap is forbidden or nearly so: its Kane energy 2|p|²/m is under 0.01 eV. No transition at that point up to 3.0 eV higher has a mean Kane energy of 1 eV.", "Direct absorption that is under 1 per μm, but can still matter in a thick piece, begins at the least direct gap of 2.57 eV.", "Some polarisation reaches 1 per μm at 4.15 eV, and each has done so by 6.21 eV. But they don't all reach it at once until 6.37 eV. By axis, it is first reached at 4.16 eV across c and 4.15 eV along c.", "Up to 10 eV, the mean ε₂, smoothed by 0.1 eV, has 6 peaks, of which the lowest in energy and the most prominent are 2.0 at 6.5 eV, 2.0 at 6.9 eV, 3.0 at 9.0 eV and 2.9 at 9.6 eV.", "The mean index rises by 0.0170 from 656 to 486 nm, for an Abbe number of 32.7, which doesn't count, since the crystal absorbs at or near those wavelengths.", "Sunlight (AM1.5G) offers 5.4 mA/cm² above the band gap of 2.57 eV, of which a film 500 nm thick on a mirror, with no reflection at its front, absorbs 0.3. With only the radiative loss of a perfect absorber with that gap, a film's efficiency would be 0.5%. That is as uncertain as the absorption near the edge.", "The shift exceeds the gap that it corrects, so the strength of the absorption near the edge is uncertain. Where that absorption is strong, the index is uncertain too, even at long wavelengths. In a magnet one shift for all transitions is crude, and those within an ion's own shell, which colour many such crystals, are missing.", "The remaining notes are on the crystal's structure and ground state.", "The crystal's relaxation began in space group Fm-3m with 9 atoms in the primitive cell, and didn't keep that symmetry.", "The magnetic order is undecided, since the lowest states are too close to rank with confidence.", "Without a U, the gap in r²SCAN of a compound with moments on an open d shell can be several times too narrow.", "The ground state leaves out spin–orbit coupling, which is strong on Ru, and can change or remove the moments, and with them the order and any gap."]}, "run_times": {"this_property": ["HSE06 single point with band energies (36 atoms, 12 k-points, bands at 3 k-points, spin-polarised): 70 s on 32 vCPUs (AMD EPYC).", "r²SCAN single point with independent-particle optics (36 atoms, 72 k-points, 36-point k-mesh for the optics, 312 bands, k·p interpolation between the k-points, spin-polarised): 2.9 min on 16 vCPUs (AMD EPYC).", "r²SCAN single point with independent-particle optics (36 atoms, 72 k-points, 1 k-point for the optics, 70 empty bands, spin-polarised): 1.7 min on 16 vCPUs (AMD EPYC).", "Together these used 1.9 vCPU-hours."]}}